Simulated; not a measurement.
{"material": "amorphous SiO₂/largely crystalline HfO₂ with an oxide layer of 75% Li and 25% Sc", "family": "dipole layers between amorphous silica and largely crystalline hafnia", "design": {"dopant": "Li", "codopant": "Sc", "share": 25}, "added_cations_1e14_per_cm2": {"Li": 5.44, "Sc": 1.81}, "method": "Learned potentials made this structure. NEP89 quenched the two films, and PET-MAD relaxed them, and then, with every mass set to 25 u, melted the middle of the stack at 5000 K, held it at 3200 K for 4.5 ps, cooled it to 1400 K in 9 ps and then to 100 K, and relaxed it. r²SCAN at 500 eV (PAW, Γ point, dipole correction) then relaxed it for up to 12 steps, towards 0.12 eV/Å. Atoms tagged 0 stayed where the potentials put them, and those tagged 2 moved as one body. The undoped stacks' and crystalline oxides' values were calculated beforehand in the DFT code, with the same PAW files. A threshold shift is the vacuum step of a blank, which is the same stack with a layer of HfO₂, less this stack's.", "check_against_measurements": "This method missed its check: for six elements, differences between mean shifts were 0.32 V off, where 0.25 was allowed and predicting no change gives 0.44. That supports a large change's direction, and not its size. The other quantities are unchecked. No measured shift was compared for Li. Measured with Sc alone, in other stacks: −0.05 V for a whole film of its oxide, with fixed charge taken out (Adachi et al., ECS Transactions 11(4), 157, 2007).", "limits": "There is no silicon channel, gate metal or fixed charge, and the layer was put at the interface by hand. The potentials have no explicit long-range electrostatics. PET-MAD's energies favour large dipoles more than r²SCAN's do, so it probably exaggerates differences between layers. The slab's free faces can set its gap. The melt's height is fixed by an assumed volume for each oxide, which the added thickness mostly repeats.", "note": "This is one small glass. Its step scatters from glass to glass by 0.6 to 1.2 V, depending on the layer, so only the mean of many is a prediction. A state's shares are as the DFT code divides it among the atoms, and another division would give other shares.", "zero_of_the_shifts": "The blank only adds HfO₂ to HfO₂, which should shift nothing, yet its vacuum step lies 0.26 ± 0.05 V from that of the stack with no layer, for an unknown cause. So the zero of these shifts is unsure by about that much, and those from the blank were mostly more negative than the measured ones.", "threshold_shift_of_all_cells_V": {"mean": -0.676, "standard_error": 0.066, "cells": 127, "mean_from_the_stack_with_no_layer": -0.414}, "r2SCAN": {"vacuum_step_hafnia_less_silica_eV": -0.585, "slab_gap_eV": 4.033, "highest_filled_state_shares": {"Si": 0.0, "O": 0.96, "Hf": 0.04, "Li": 0.0, "Sc": 0.0}, "lowest_empty_state_shares": {"Si": 0.04, "O": 0.49, "Hf": 0.29, "Li": 0.05, "Sc": 0.14}, "threshold_shift_V": -1.247, "largest_force_left_eV_per_angstrom": 0.119, "dopants": {"Li": {"effective_coordination_number": 3.6, "oxygen_bond_angstrom": 2.025, "share_of_its_oxygens_on_Si": 0.48, "share_of_its_oxygens_on_Hf": 0.76}, "Sc": {"effective_coordination_number": 4.43, "oxygen_bond_angstrom": 2.044, "share_of_its_oxygens_on_Si": 0.8, "share_of_its_oxygens_on_Hf": 0.4}}, "Si_O_Si_bridges": 40, "oxygens_on_one_Si": 17, "O_O_bonds": 0}, "structure_from_the_learned_potentials": {"cell_angstrom": [10.5, 10.5, 28.0], "elements": "Si O O O O Si O Si O O O O O O O O Si O O O O Si Si O Si Si Si Si O O O O O O O O O Si O O O Si Si O O O Si O Si Si Si Si O O Si O O O O O O O Si Si O O Si Si O Si O O Hf O O O Hf O O Hf O Hf Hf Hf O O O Hf Hf Hf O O O O O O O O O O O Hf O Hf Hf O O O Hf Hf O Hf O Hf O O O O O Hf Hf O O O O O Hf O O O O Hf Hf O Hf O O O O O O O Hf Hf O O O Li O Sc Sc Li Li O Li Li O Li", "tags": "11111001100110100000000001110111011111111100100110011011011010110000000121211111112121121212121212212222112111111121222221222111221221112222122211111111111111", "positions_angstrom": [[1.267, 9.344, 11.293], [6.004, 3.535, 10.809], [8.012, 9.758, 12.799], [1.0, 7.848, 10.813], [3.898, 0.012, 10.278], [8.188, 0.898, 6.843], [1.486, 5.811, 5.194], [3.584, 0.46, 11.837], [8.462, 6.62, 13.978], [5.612, 6.841, 7.19], [10.018, 4.666, 8.453], [8.533, 3.545, 10.257], [4.352, 1.904, 11.75], [2.063, 1.444, 7.814], [8.807, 9.206, 10.345], [3.98, 1.221, 5.865], [5.26, 0.381, 6.436], [0.76, 6.857, 7.509], [5.217, 0.581, 8.036], [10.128, 4.132, 5.947], [8.543, 2.496, 7.169], [6.962, 6.324, 7.989], [1.515, 7.2, 6.103], [6.756, 0.891, 6.031], [4.861, 9.972, 9.145], [1.654, 6.401, 11.231], [9.654, 2.372, 10.338], [4.8, 6.826, 15.381], [9.312, 0.175, 5.868], [2.569, 3.99, 12.204], [7.57, 5.174, 12.116], [0.739, 5.89, 12.481], [3.102, 7.544, 6.317], [0.006, 9.723, 12.263], [6.668, 1.934, 12.98], [2.651, 9.425, 12.12], [6.257, 9.427, 9.793], [10.418, 0.784, 16.924], [1.322, 10.406, 10.091], [10.192, 1.641, 8.998], [6.814, 5.549, 9.448], [5.557, 2.818, 12.21], [1.259, 4.335, 5.907], [4.125, 8.691, 8.452], [1.578, 5.602, 9.81], [7.865, 5.227, 7.123], [2.407, 1.551, 6.184], [6.139, 7.337, 12.464], [7.016, 6.278, 13.283], [0.943, 5.465, 8.33], [9.067, 4.085, 7.202], [7.727, 9.165, 9.138], [4.542, 8.19, 14.594], [0.387, 9.993, 7.733], [9.042, 10.134, 11.648], [0.329, 5.213, 15.075], [1.448, 0.438, 5.488], [9.04, 1.214, 11.306], [2.117, 1.262, 12.305], [7.754, 7.709, 8.422], [0.538, 2.972, 10.891], [8.077, 10.421, 8.188], [7.27, 4.512, 10.624], [1.518, 2.787, 12.154], [0.643, 8.482, 5.55], [5.111, 9.277, 6.111], [0.287, 9.986, 6.11], [4.492, 8.036, 6.995], [2.027, 2.975, 5.45], [0.948, 0.635, 8.734], [1.867, 4.512, 7.41], [0.587, 3.066, 13.457], [8.504, 9.872, 21.268], [2.745, 3.236, 15.108], [4.623, 9.865, 22.754], [3.347, 9.85, 19.18], [7.559, 2.994, 17.306], [5.638, 9.541, 18.148], [0.201, 9.84, 17.756], [1.936, 4.762, 14.06], [5.052, 4.032, 13.122], [4.667, 4.666, 18.709], [0.67, 1.11, 22.365], [1.209, 8.851, 16.231], [7.389, 1.123, 20.984], [0.354, 7.221, 17.334], [6.678, 10.243, 15.502], [5.921, 1.118, 22.378], [9.547, 6.531, 15.73], [3.261, 6.356, 21.274], [3.47, 1.229, 17.062], [1.814, 9.858, 22.792], [6.536, 3.138, 15.663], [4.624, 6.359, 22.755], [6.519, 4.467, 18.251], [1.816, 6.355, 22.792], [3.992, 4.31, 16.943], [7.069, 6.371, 22.806], [1.819, 2.856, 22.791], [6.081, 5.935, 14.674], [4.674, 4.615, 20.79], [0.672, 8.108, 22.369], [4.67, 1.113, 20.793], [0.671, 4.608, 22.368], [2.438, 2.938, 17.103], [1.345, 4.514, 18.038], [4.627, 2.867, 22.747], [4.762, 10.171, 12.771], [6.497, 0.109, 13.65], [9.588, 8.212, 18.66], [8.341, 8.115, 16.999], [4.206, 8.165, 18.426], [3.683, 2.868, 19.083], [9.97, 4.605, 18.646], [9.916, 1.122, 20.781], [0.63, 2.093, 17.452], [9.921, 8.116, 20.785], [4.674, 8.107, 20.796], [9.874, 9.871, 22.739], [5.92, 4.618, 22.38], [8.507, 6.371, 21.274], [2.873, 8.158, 16.968], [7.392, 8.119, 20.988], [7.07, 2.869, 22.8], [7.066, 9.869, 22.797], [8.406, 9.737, 19.12], [4.577, 0.902, 18.613], [6.459, 1.44, 18.011], [2.143, 1.108, 20.977], [9.875, 6.366, 22.747], [8.807, 3.071, 19.027], [8.505, 2.872, 21.269], [3.26, 9.859, 21.275], [0.665, 0.245, 15.549], [7.383, 10.067, 17.329], [3.55, 6.344, 19.116], [9.918, 4.62, 20.784], [2.147, 8.106, 20.984], [7.391, 4.625, 20.989], [2.143, 4.607, 20.978], [8.848, 4.905, 16.92], [9.877, 2.868, 22.741], [5.922, 8.115, 22.382], [3.259, 2.859, 21.27], [3.186, 6.621, 11.747], [0.261, 7.929, 14.814], [3.535, 5.842, 14.904], [9.793, 4.605, 13.123], [8.878, 6.353, 19.152], [4.303, 8.088, 12.657], [4.892, 3.973, 15.102], [10.154, 7.501, 13.069], [4.072, 4.914, 11.675], [8.819, 1.084, 16.81], [0.847, 1.128, 13.95], [7.341, 6.125, 17.725], [5.221, 6.907, 16.964], [2.077, 6.193, 17.604]]}, "structure_after_r2SCAN": {"cell_angstrom": [10.5, 10.5, 28.0], "elements": "Si O O O O Si O Si O O O O O O O O Si O O O O Si Si O Si Si Si Si O O O O O O O O O Si O O O Si Si O O O Si O Si Si Si Si O O Si O O O O O O O Si Si O O Si Si O Si O O Hf O O O Hf O O Hf O Hf Hf Hf O O O Hf Hf Hf O O O O O O O O O O O Hf O Hf Hf O O O Hf Hf O Hf O Hf O O O O O Hf Hf O O O O O Hf O O O O Hf Hf O Hf O O O O O O O Hf Hf O O O Li O Sc Sc Li Li O Li Li O Li", "tags": "11111001100110100000000001110111011111111100100110011011011010110000000121211111112121121212121212212222112111111121222221222111221221112222122211111111111111", "positions_angstrom": [[1.363, 9.359, 11.251], [6.058, 3.641, 10.926], [8.094, 9.784, 12.832], [1.288, 7.915, 10.586], [3.912, 0.006, 10.289], [8.188, 0.898, 6.843], [1.486, 5.811, 5.194], [3.632, 0.528, 11.849], [8.608, 6.711, 14.005], [5.612, 6.841, 7.19], [10.018, 4.666, 8.453], [8.57, 3.54, 10.315], [4.44, 1.94, 11.65], [2.063, 1.444, 7.814], [8.802, 9.201, 10.342], [3.98, 1.221, 5.865], [5.26, 0.381, 6.436], [0.76, 6.857, 7.509], [5.217, 0.581, 8.036], [10.128, 4.132, 5.947], [8.543, 2.496, 7.169], [6.962, 6.324, 7.989], [1.515, 7.2, 6.103], [6.756, 0.891, 6.031], [4.861, 9.972, 9.145], [1.818, 6.472, 11.161], [9.706, 2.37, 10.368], [4.924, 6.957, 15.36], [9.312, 0.175, 5.868], [2.629, 4.088, 12.172], [7.661, 5.3, 12.124], [0.922, 6.121, 12.483], [3.102, 7.544, 6.317], [0.049, 9.537, 12.2], [6.692, 1.907, 13.034], [2.694, 9.498, 12.156], [6.255, 9.422, 9.784], [10.568, 0.98, 17.057], [1.343, 10.513, 10.132], [10.203, 1.665, 8.992], [6.862, 5.55, 9.453], [5.6, 2.821, 12.269], [1.259, 4.335, 5.907], [4.125, 8.691, 8.452], [1.605, 5.582, 9.8], [7.865, 5.227, 7.123], [2.407, 1.551, 6.184], [6.304, 7.508, 12.483], [7.162, 6.421, 13.29], [0.943, 5.465, 8.33], [9.067, 4.085, 7.202], [7.728, 9.165, 9.14], [4.685, 8.31, 14.542], [0.387, 9.993, 7.733], [9.111, 10.1, 11.654], [0.477, 5.446, 15.047], [1.448, 0.438, 5.488], [9.15, 1.18, 11.326], [2.228, 1.378, 12.403], [7.754, 7.709, 8.422], [0.596, 2.972, 10.899], [8.077, 10.421, 8.188], [7.343, 4.566, 10.672], [1.574, 2.878, 12.168], [0.643, 8.482, 5.55], [5.111, 9.277, 6.111], [0.287, 9.986, 6.11], [4.492, 8.036, 6.995], [2.027, 2.975, 5.45], [0.948, 0.635, 8.734], [1.867, 4.512, 7.41], [0.686, 3.264, 13.477], [8.676, 10.035, 21.345], [2.734, 3.335, 15.203], [4.795, 10.028, 22.831], [3.505, 10.001, 19.243], [7.711, 3.149, 17.395], [5.782, 9.71, 18.191], [0.312, 10.013, 17.841], [2.068, 4.894, 14.05], [5.046, 3.984, 13.22], [4.803, 4.822, 18.78], [0.842, 1.274, 22.442], [1.33, 9.065, 16.297], [7.561, 1.286, 21.062], [0.492, 7.416, 17.39], [6.83, 10.37, 15.566], [6.093, 1.281, 22.456], [9.687, 6.712, 15.8], [3.433, 6.519, 21.351], [3.638, 1.415, 17.129], [1.986, 10.021, 22.87], [6.721, 3.319, 15.728], [4.796, 6.523, 22.833], [6.651, 4.629, 18.319], [1.988, 6.519, 22.87], [4.135, 4.445, 16.999], [7.241, 6.535, 22.884], [1.991, 3.02, 22.869], [6.19, 6.044, 14.637], [4.846, 4.779, 20.868], [0.844, 8.272, 22.446], [4.842, 1.276, 20.87], [0.843, 4.772, 22.445], [2.572, 3.11, 17.228], [1.507, 4.726, 18.112], [4.799, 3.031, 22.825], [4.815, 10.254, 12.777], [6.562, 0.078, 13.699], [9.723, 8.37, 18.739], [8.465, 8.253, 17.082], [4.35, 8.335, 18.435], [3.815, 3.031, 19.162], [10.126, 4.76, 18.732], [10.088, 1.286, 20.858], [0.763, 2.276, 17.658], [10.093, 8.28, 20.863], [4.846, 8.271, 20.873], [10.046, 10.035, 22.816], [6.092, 4.781, 22.458], [8.679, 6.535, 21.351], [2.997, 8.345, 17.004], [7.564, 8.283, 21.065], [7.242, 3.033, 22.878], [7.238, 10.033, 22.875], [8.54, 9.888, 19.193], [4.726, 1.059, 18.69], [6.6, 1.605, 18.074], [2.315, 1.272, 21.054], [10.047, 6.53, 22.824], [8.942, 3.243, 19.108], [8.677, 3.036, 21.347], [3.432, 10.022, 21.352], [0.898, 0.513, 15.704], [7.534, 10.229, 17.4], [3.726, 6.521, 19.168], [10.09, 4.783, 20.862], [2.319, 8.27, 21.061], [7.563, 4.788, 21.067], [2.315, 4.771, 21.056], [9.03, 5.069, 16.993], [10.049, 3.031, 22.818], [6.094, 8.279, 22.46], [3.431, 3.023, 21.347], [3.374, 6.658, 11.643], [0.32, 8.177, 14.905], [3.664, 5.957, 14.912], [9.907, 4.921, 13.237], [9.029, 6.504, 19.229], [4.418, 8.171, 12.593], [5.058, 4.087, 15.19], [10.304, 7.723, 13.159], [4.198, 4.906, 11.644], [8.97, 1.262, 16.894], [1.535, 1.808, 14.492], [7.535, 6.268, 17.814], [5.337, 7.08, 16.933], [2.207, 6.406, 17.657]]}, "run_times": ["melt and quench of 2 cells with the learned potential PET-MAD, 64 runs (158 atoms): 2,094 to 6,253 s each on 4 vCPUs (AMD EPYC, Intel Xeon).", "r²SCAN relaxation, 127 runs (158 atoms): 86 to 1,004 s each on 16 vCPUs (AMD EPYC, Intel Xeon).", "HSE06 single point, 4 runs (158 atoms): 359 to 595 s each on 16 vCPUs (AMD EPYC, Intel Xeon)."]}